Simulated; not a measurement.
{"formula": "Cr3Ge", "space_group": "Pm-3n", "property": "dilute substitutional solute", "of": {"solute": "La"}, "method": {"name": "r²SCAN supercell, relaxed in a fixed cell and corrected for its strain", "program": "our DFT code", "known_error": "In pure non-magnetic metals, plain r²SCAN missed 22 measured heats of solution by 0.13 eV on average and up to 0.5, 32 changes of volume by 0.6 Å³ and up to 3.8, with transition metals' the worst, and 18 bindings with a vacancy by 0.07 eV and up to 0.2, and all three heats at saturation were 0.3 to 0.7 eV too high; no compound was checked; no magnet was checked in this functional."}, "notes": ["One atom of La took the place of one of Cr or Ge in an antiferromagnetic supercell of 64 atoms that repeats every 9.4 Å, and the atoms were relaxed in the fixed cell. Each of two unlike sites was calculated.", "The remaining notes are on the crystal's structure and ground state.", "r²SCAN puts the magnetic metals Cr, Fe and Co too low in energy beside many of their compounds, so one that has been made can seem unstable, most of all where that element is among its competing phases.", "r²SCAN can give a metal moments that are too large, or that the real one lacks, and can choose the wrong order."], "caution": "The crystal's structure or ground state is in some doubt; see the notes after the results.", "values": {"replaces": "Cr", "heat_of_solution_from_its_element_eV": 3.57, "chemical_potential_of_the_replaced_atom_for_that_heat_from_its_element_eV": 0.0, "heat_of_solution_at_saturation_eV": 6.22, "change_of_volume_Å3_per_solute_atom": 45.6}, "structure": {"cell": {"a": 4.676}, "sites": [["Cr", "6c", 0.25, 0, 0.5], ["Ge", "2a", 0, 0, 0]], "relaxed_in": "r²SCAN", "starting_structure": "a calculated one from the Materials Project"}, "ground_state": {"method": "r²SCAN", "program": "our DFT code", "energy_above_hull_meV_per_atom": 37, "magnetic_order": "antiferromagnetic"}, "repeats": [{"of": "a solute", "report": ["La as a solute, by VASP in r²SCAN, with the atoms where our DFT code left them, and our DFT code's values in brackets: its heat of solution is 3.55 eV (3.57), its heat at saturation is 6.19 eV (6.22) and it changes the volume by 44.8 Å³ (45.6).", "Only the sites that gave those values were repeated. The repeat keeps the first calculation's atoms and supercell, so it doesn't show whether a lower form was missed, or test the supercell's size. It takes the first calculation's corrections for finer k-points and for the cell's swelling, its bulk modulus, and its chemical potentials as counted from the elements."], "run_times": {"this_calculation": ["Our DFT code, r²SCAN single point (8 atoms, 6×6×6 k-mesh, spin-polarised): 12 s on 4 vCPUs (AMD EPYC)."]}}], "notes_on_the_results": {"notes": ["Its heat of solution on Cr is 3.57 eV, counted from double hcp La (space group P6_3/mmc). By these energies the host lies above a mixture of other phases, and so can't grow in equilibrium. The conditions that those would set stand in for its growth, with a chemical potential, counted from the element at 0 K, of 0.00 eV for Cr. The heat would be 4.46 eV on Ge. At saturation the heat on Cr is 6.22 eV, with chemical potentials, counted from the elements at 0 K, of −2.64 eV for La and 0.00 eV for Cr, in equilibrium with elemental Cr, solid Cr₅Ge₃ from the Materials Project and solid LaCr₂Ge₂ (structure by analogy). That heat depends on how stable solid LaCr₂Ge₂ really is, for which only a predicted structure was used. The higher the heat at saturation, the less dissolves. The host lies 37 meV per atom above its competing phases of other formulas, and is taken as level with them for the chemical potentials, which is a convention: setting them by the host and some of those phases could move a heat by many times that much.", "With the La on Cr, relaxing moves the nearest atoms: 2 Cr by 0.10 Å outwards; 4 Ge by 0.19 Å outwards on average. The La ends 0.09 Å off the site, and as nearest neighbours has 6 Cr at 2.44 to 2.93 Å and 4 Ge at 2.80 Å. By the cell's stress and the host's bulk modulus, each atom of La would swell the crystal by 45.6 Å³, or 357% of a mean atom's volume. For the fixed cell's strain, 0.37 eV has been taken off its energy there. For a large misfit, larger cells changed the heats by up to 0.2 eV in our three tests, and may change them by more. The La itself has next to no moment. The cell has a net moment of 0.27 μB.", "On Ge the La would change the volume by +42.8 Å³, and has 12 Cr at 2.73 to 2.76 Å.", "No site between the atoms was calculated. Each cell was relaxed again after the La had been pushed 0.3 Å off its place, so that no symmetry could hold it. That gained no more than 0.02 eV. A lower form may still have been missed. Zero-point motion and the entropy of vibrations are left out.", "The remaining notes are on the crystal's structure and ground state.", "In its magnetic order, a distortion strains the crystal by up to 0.8% and shifts atoms by up to 0.01 Å, which is averaged out in the structure that is given."]}, "run_times": {"this_property": ["Our DFT code, r²SCAN single point (8 atoms, 1,568 k-points, spin-polarised): 25 s on 16 vCPUs (AMD EPYC).", "Our DFT code, r²SCAN single point, 4 runs (spin-polarised): from 20 s (8 atoms, 1,568 k-points) to 13 min (64 atoms, 196 k-points) on 16 vCPUs (AMD EPYC), summing to 19 min.", "Our DFT code, r²SCAN relaxation in a fixed cell, 6 runs (64 atoms, 3×3×3 k-mesh, spin-polarised): from 1.7 min (5 steps) to 5.7 min (6 steps) on 16 vCPUs (AMD EPYC), summing to 23 min.", "Its runs, timed or not, include those on the perfect crystal, but not any shared ones behind its elements' energies and its competing phases."]}}